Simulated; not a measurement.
{"title": "Selective deposition: binding and first reactions of SiH₃(nBu) [butylsilane] on bare W(110)", "notation": "A star marks what is bound to the surface. nBu is butyl.", "series": [{"series": "Selective deposition: SiH₃(nBu) [butylsilane] on each surface", "what_changes": "the surface"}, {"series": "Selective deposition: each inhibitor on bare W(110)", "what_changes": "the inhibitor"}], "method": {"slab": "The slab was cut from the bulk crystal, with 4 atomic layers. The lowest 2 are held at the bulk's places. For this record DFT relaxed all but the 32 held atoms of the slab's 64 (W₆₄), in a periodic cell of 10.95 by 10.95 Å at 109° (1.13 nm²) that is 30 Å high.", "dft": "Plane-wave PAW DFT, with a cutoff of 510 eV (around which the plane waves fade out), a 3×3 mesh of k-points centred on Γ, Gaussian smearing of 0.2 eV and a dipole correction. Each gas is one molecule in a box, at the same cutoff. Structures were converged on r²SCAN+rVV10's own forces, to 0.03 eV/Å unless a doubt says otherwise, by our optimiser, in which a learned potential only chooses the next point. Each energy is then a single point with a search for lower electronic states, magnetic ones included. The values in optB88-vdW, rev-vdW-DF2 and RPBE are such single points on r²SCAN+rVV10's structures, and not those methods' own minima or saddles. RPBE has no dispersion term, so can put a state that dispersion binds, as it does a large adsorbed molecule, far too high.", "search_for_poses": "Poses of the whole molecule were proposed by the learned potential PET-MAD-S 1.6.0 and another learned potential, from 240 starts and by brief heating. DFT relaxed 6 of the lowest. The bound state is the lowest that stayed whole, of those and of the reactions' own starts, and a lower one may exist.", "search_for_reactions": "The sorts of reaction were chosen by rule, from the molecule's groups and the face's sites. Each was searched with the potential PET-MAD (PET-MAD-S 1.6, learned from r²SCAN without spin), with D3(BJ) added, from many docked starts at a few sites of each kind and from the lowest poses, by climbing from half-made bonds and by driving them. DFT followed the likeliest paths of the likeliest sorts, going by their tops and by how firmly their products are held. A product is its own path's, and a lower one may lie at another site. A saddle has a negative curvature in DFT, and was followed down on both sides. No barrier was searched for between the gas, the bound state and a path's own start. A lower path, or another reaction altogether, may exist.", "warnings": "The optimiser's points go through the program's interface for dynamics, which can warn of a trajectory's energy whenever the search jumps to an unrelated structure. A real change of electronic state at a given structure shows against its single point, and is then listed as a doubt.", "states": "All of these are r²SCAN+rVV10's, unless a key names another method. An atom's number is its place in the cell, and a bonded neighbour is any atom within about 1.3 times the sum of the covalent radii, which at a saddle can be a mere contact. Energies count from the surface before the step, with any arriving gas far away. An imaginary wavenumber is from DFT's curvature along a direction that the optimiser's model gave, so its size is a lower limit. Where a molecule has no bound empty level, its LUMO is a state of its box. A d band's centre is taken from 10 eV below the Fermi level to 5 eV above. The dipole is the whole cell's, and is positive where its positive end is on top. Positions are those of the molecule and the atoms that hold it, with the vacuum along +z."}, "known_errors": ["This method's transition states missed our check against measurements: r²SCAN+rVV10 put 18 of 19, mostly of small molecules on silicon and metals, lower against the gas than experiments do, and was off by 0.38 eV on average (76% of their mean size, or 3.7 decades in a rate at 250 °C), and rev-vdW-DF2 by 0.30 eV (59%). A second check judged r²SCAN+rVV10's mean errors by pass marks that we fixed beforehand. Its measurements are mostly of small molecules, and its desorptions mostly of weakly bound ones, near 200 K. The 55 free-energy barriers to desorption from metals were 22% off, mostly too high, which passes, but is no better than guessing one value for all (rev-vdW-DF2 was 30% off, mostly too low, and misses). Without Au and Ag r²SCAN+rVV10's error is 32%, which would miss. The 31 on bare oxides and graphite were 18% off, which passes (rev-vdW-DF2 was 29% off, and misses). The 20 prefactors of desorption were 1.5 decades off, mostly too high, which only just passes, but is no better than guessing one value for all. The 16 free-energy barriers to a first reaction on metals were 26% off, mostly too low, which misses (rev-vdW-DF2 was 26% off, mostly too low, and misses). The 14 free-energy barriers to a layer's decomposition on metals were 51% off, mostly too high, which misses, and is no better than guessing one value for all (rev-vdW-DF2 was 50% off, and misses). The worst was four times too high, in a perfect layer that left its fragments no free site, and 3 more layers gave no value. The 10 chances that a precursor reacts at a collision were 4.2 decades off, too high in 8, which misses, and is no better than guessing one value for all (rev-vdW-DF2 was 4.0 decades off, too high in 8, and misses). About half of those references are our estimates from the dose that saturates a face, whereas the calculation is for its best site. The 12 chances that H₂ or CH₄ reacts at a collision with a metal were 1.6 decades off, too high in 12, which passes (rev-vdW-DF2 was 1.0 decades off, too high in 10, and passes). The 43 full layers' densities were 27% off, which misses. On metals the outcome was right for 42 of 43 molecules that react on heating, and 18 of 27 that leave whole, which misses. Another 5 of its slowest cases hadn't ended. No rate was checked for a precursor of Mo, Ru or Hf, on a native oxide, or for any precursor on a layer.", "In r²SCAN+rVV10, 39 bound states moved by 0.02 eV on average (1% of the binding), and by 0.2 eV at most. The tops of 34 fastest reactions moved by 0.11 eV (11% of the barrier): four were lower by 0.1 to 0.5 eV, and three were higher, the worst by 0.8 and 1.2 eV. Once a slower reaction's top fell by 0.5 eV, which made it the fastest. Both searches share their potentials and their rules for sites, so they can miss the same path.", "Outside the rates, energies are electronic ones, extrapolated to no smearing, with no zero-point, thermal or entropy terms and no spin–orbit coupling. They hold for this slab and coverage, and the slab's size wasn't varied for this case.", "The face is one ideal slab, without steps, defects or impurities other than any that its description names, and it carries one such molecule in each cell.", "These are calculated steps on ideal slabs, and no forecast of whether or where a film grows, even where the methods agree. A rule that we built on such steps called 22 of 50 published cases of selective deposition rightly (44%), where always saying “no selectivity” gets 25."], "binding": {"value": {"quantity": "adsorption energy, which is negative where it binds. With its sign turned it's the barrier to desorption, if none lies in the way of adsorption", "eV": {"r²SCAN+rVV10": -3.58, "optB88-vdW": -2.85, "rev-vdW-DF2": -3.04, "RPBE": -1.89}, "agreement": "The slab's 3 methods with dispersion agree on the sign, and span 0.73 eV, or 20% of r²SCAN+rVV10's value. RPBE, without dispersion, has the same sign as r²SCAN+rVV10."}, "relaxed_poses_above_the_lowest_in_r²SCAN+rVV10_eV": "0.00, 0.09, 0.12 (it reacted), 0.43 (it reacted), 0.43 (it reacted), 2.85. These are the relaxations' own energies, before any search for a lower magnetic state.", "held_by": "3 bonds between its Si and the face's W and 3 bonds between its H and the face's W", "shortest_distances_Å": {"its Si to the face's W": 2.5, "its H to the face's W": 1.79}, "its_most_stretched_bond": "Si–H, by 20%", "states": {"the surface alone": {"bonded_neighbours_Å": {"W49": "10 W at 2.68 to 3.16", "W64": "10 W at 2.68 to 3.16"}, "bader_charges_e": {"W49": -0.06, "W64": -0.06}, "work_function_eV": 4.99, "d_band_centres_from_the_fermi_level_eV": {"W49": -0.2, "W64": -0.2}, "dipole_e_Å": 0.06}, "the free molecule": {"bonded_neighbours_Å": {"Si65": "H68 1.49, H66 1.49, H67 1.49, C72 1.87"}, "bader_charges_e": {"Si65": 2.8}, "homo_lumo_gap_eV": {"r²SCAN+rVV10": 7.19}}, "the bound molecule": {"bonded_neighbours_Å": {"W49": "H67 1.79, Si65 2.50, 10 W at 2.71 to 3.24", "W64": "H66 1.81, Si65 2.52, 10 W at 2.72 to 3.24", "Si65": "H68 1.74, H66 1.74, H67 1.78, C72 1.88, W49 2.50, W64 2.52, W61 2.62"}, "bader_charges_e": {"W49": 0.17, "W64": 0.18, "Si65": 1.62, "sum over the atoms from the gas": -0.71}, "work_function_eV": 4.24, "dipole_e_Å": 0.53}}, "vibrations": {"method": "r²SCAN+rVV10, harmonic, with imaginary wavenumbers written as negative", "moving_atoms": "C4H12Si", "zero_point_energy_less_the_reactants_eV": -0.07, "wavenumbers_per_cm": [3087, 3068, 3065, 3034, 3015, 3010, 2997, 2990, 2766, 1722, 1678, 1514, 1487, 1480, 1474, 1431, 1417, 1394, 1374, 1313, 1305, 1254, 1203, 1195, 1075, 1061, 1048, 1035, 1002, 984, 906, 879, 860, 743, 702, 683, 589, 470, 370, 345, 343, 281, 256, 249, 237, 186, 116, 94, 83, 53, 30]}, "positions_Å": "W49 3.69 5.19 12.67; W61 0.85 5.20 12.72; W64 1.81 2.55 12.68; Si65 2.41 4.14 14.54; H66 1.66 2.57 14.48; H67 3.51 5.53 14.43; H68 0.97 5.12 14.57; C69 6.26 2.28 16.49; C70 4.78 2.47 16.22; C71 4.25 3.82 16.69; C72 2.76 4.04 16.39; H73 6.46 2.33 17.57; H74 6.85 3.07 16.01; H75 6.61 1.32 16.12; H76 4.19 1.66 16.65; H77 4.61 2.38 15.12; H78 4.84 4.62 16.23; H79 4.41 3.90 17.77; H80 2.15 3.26 16.83; H81 2.43 4.99 16.82"}, "reactions": [{"sort": "scission of its Si–H bond", "equation": "SiH₃(nBu) → SiH₂(nBu)* + H*", "reacting_bonds": {"where_the_path's_search_began": "over one W atom", "bonds_to_break": ["Si65–H66"], "pairs_that_the_search_drew_together": ["Si65–W52", "H66–W52"]}, "outcome": "No barrier was found along this path. DFT followed it downhill to the reacted state. It starts 0.26 eV below the reactants apart, with the gas's nearest atom 3.3 Å from one of the surface's. The product has a lower form, which a learned potential found and DFT relaxed, and the way to it wasn't calculated. The reaction energy is that form's.", "values": [{"quantity": "reaction energy with all the products on the surface, from the reactants apart", "eV": {"r²SCAN+rVV10": -3.84, "optB88-vdW": -3.07, "rev-vdW-DF2": -3.27, "RPBE": -2.3}, "agreement": "The slab's 3 methods with dispersion agree on the sign, and span 0.77 eV, or 20% of r²SCAN+rVV10's value. RPBE, without dispersion, has the same sign as r²SCAN+rVV10."}], "states": [{"state": "the path's start", "is": "no minimum, but the point from which DFT's free relaxation began, as the potential's search placed it", "energy_eV": -0.26, "lengths_Å": {"Si65–H66": 1.49, "Si65–W52": 4.24, "H66–W52": 3.27}}, {"state": "the path's end", "is": "a minimum", "energy_eV": -3.73, "lengths_Å": {"Si65–H66": 2.8, "Si65–W52": 2.52, "H66–W52": 1.89}, "bonded_neighbours_Å": {"W52": "H66 1.89, Si65 2.52, 10 W at 2.71 to 3.24", "Si65": "H67 1.71, H68 1.74, C72 1.87, W52 2.52, W51 2.52, W63 2.54", "H66": "W52 1.89, W49 1.97, W64 2.11"}, "bader_charges_e": {"W52": 0.16, "Si65": 1.36, "H66": -0.47, "sum over the atoms from the gas": -0.92}, "work_function_eV": 4.36, "dipole_e_Å": 0.45, "other_bonds_since_the_reactants": "W49–H66, W51–Si65, W51–H68, W63–Si65, W63–H67 and W64–H66 formed"}, {"state": "the settled product", "bonded_neighbours_Å": {"W52": "H66 2.00, Si65 2.49, 10 W at 2.70 to 3.24", "Si65": "H67 1.71, H68 1.75, C72 1.87, W52 2.49, W63 2.53, W51 2.56", "H66": "W49 1.92, W52 2.00, W53 2.05"}, "bader_charges_e": {"W52": 0.12, "Si65": 1.35, "H66": -0.49}, "work_function_eV": 4.36, "dipole_e_Å": 0.45}], "positions_Å": {"the settled product": "W49 3.63 5.18 12.66; W51 5.53 -0.02 12.75; W52 4.60 2.62 12.66; W53 6.40 5.14 12.65; W63 2.71 -0.02 12.67; Si65 4.04 1.06 14.53; H66 4.91 4.26 13.75; H67 2.73 -0.03 14.50; H68 5.38 -0.07 14.59; C69 3.14 4.55 17.21; C70 2.46 3.25 17.64; C71 2.46 2.19 16.54; C72 3.84 1.55 16.32; H73 4.17 4.38 16.90; H74 3.15 5.28 18.02; H75 2.61 4.99 16.36; H76 1.42 3.47 17.92; H77 2.94 2.85 18.54; H78 2.10 2.68 15.62; H79 1.74 1.40 16.76; H80 4.64 2.27 16.53; H81 3.99 0.70 16.98"}}, {"sort": "scission of one of its C–H bonds", "equation": "SiH₃(nBu) → C₄H₁₁Si* + H*, by C–H scission", "reacting_bonds": {"where_the_path's_search_began": "at a C bonded to two C and two H, over one W atom", "bonds_to_break": ["C70–H77"], "pairs_that_the_search_drew_together": ["H77–W52", "C70–W52"]}, "outcome": "One saddle was found on the path.", "doubts": ["Some of these results are doubtful; see the notes after them."], "values": [{"quantity": "barrier, from the bound molecule to the highest saddle", "eV": {"r²SCAN+rVV10": 0.79, "optB88-vdW": 0.89, "rev-vdW-DF2": 0.79, "RPBE": 1.13}, "agreement": "The slab's 3 methods with dispersion span 0.10 eV, or 13% of r²SCAN+rVV10's value."}, {"quantity": "energy of the highest saddle, from the reactants apart", "eV": {"r²SCAN+rVV10": -2.78, "optB88-vdW": -1.95, "rev-vdW-DF2": -2.24, "RPBE": -0.76}, "agreement": "The slab's 3 methods with dispersion agree on the sign, and span 0.83 eV, or 30% of r²SCAN+rVV10's value. RPBE, without dispersion, has the same sign as r²SCAN+rVV10."}, {"quantity": "reaction energy with all the products on the surface, from the reactants apart", "eV": {"r²SCAN+rVV10": -3.52, "optB88-vdW": -2.61, "rev-vdW-DF2": -2.89, "RPBE": -1.31}, "agreement": "The slab's 3 methods with dispersion agree on the sign, and span 0.91 eV, or 26% of r²SCAN+rVV10's value. RPBE, without dispersion, has the same sign as r²SCAN+rVV10."}], "states": [{"state": "the saddle", "is": "a saddle", "energy_eV": -2.78, "lengths_Å": {"C70–H77": 1.58, "H77–W52": 1.8, "C70–W52": 2.51}, "imaginary_wavenumber_per_cm": 989, "bonded_neighbours_Å": {"W52": "H77 1.80, C70 2.51, 10 W at 2.72 to 3.25, Si65 3.10", "C70": "H76 1.09, C69 1.52, C71 1.53, W52 2.51", "H77": "W52 1.80, W56 2.15"}, "bader_charges_e": {"W52": 0.35, "C70": -0.19, "H77": -0.22, "sum over the atoms from the gas": -1.07}, "work_function_eV": 4.16, "dipole_e_Å": 0.58, "other_bonds_since_the_reactants": "W49–Si65, W49–H67, W52–Si65, W56–H77, W61–Si65, W61–H68, W64–Si65 and W64–H66 formed, and Si65–H67 parted"}, {"state": "the path's end", "is": "a minimum", "energy_eV": -3.52, "lengths_Å": {"C70–H77": 2.64, "H77–W52": 2.03, "C70–W52": 2.3}, "bonded_neighbours_Å": {"W52": "H77 2.03, C70 2.30, 10 W at 2.71 to 3.28, Si65 3.08", "C70": "H76 1.10, C69 1.52, C71 1.55, W52 2.30", "H77": "W56 1.90, W53 2.00, W52 2.03"}, "bader_charges_e": {"W52": 0.49, "C70": -0.28, "H77": -0.48, "sum over the atoms from the gas": -1.55}, "work_function_eV": 4.23, "dipole_e_Å": 0.53, "other_bonds_since_the_reactants": "W49–Si65, W49–H67, W52–Si65, W53–H77, W56–H77, W61–Si65, W61–H68, W64–Si65 and 1 more formed"}], "notes_on_the_results": {"doubts": ["Another proposed path, which might be lower, came to nothing in DFT. It reacted in another way first."]}}], "rates": {"about": "Rates are by transition-state theory, from each named method's energies on r²SCAN+rVV10's structures, with a value for each temperature. The spread is the range of the methods' logarithms. rev-vdW-DF2 and optB88-vdW are close kin, so their agreement shows little. Gases are ideal, with their translation, rigid rotation, symmetry number and spin. Calculated vibrations are r²SCAN+rVV10's harmonic ones, of the whole molecule and of the surface's light atoms that it engages. A small imaginary one counts as real, and any under 50 cm⁻¹ is raised to that. Estimated vibrations come from a rule of ours, which turns a gas's rigid motions into soft vibrations and is fitted to calculated ones, so their prefactors are only typical ones. On 919 calculated states, most of them outside that fit, it misses the free energy's thermal part by 12% on average (about 13-fold in a rate at 280 °C), and by far more with bulky ligands, so it's shifted to match a like calculated state where there is one. Every site is taken to cover 0.2 nm², to match the calculated one, to ignore its neighbours and to trap each molecule that strikes it while it's empty. Desorption follows from that by detailed balance. “At once” marks a constant over kT/h, about 10¹³ s⁻¹, where this theory fails and no spread is given. A reaction's rate is how fast an unreacted site is converted for good, if that were its only reaction. A product can fall back until its by-product leaves, or until a further step uses it up, which is assumed to take a second. Only the time that a site spends unreacted is counted, so a rate can exceed that step's. A reaction with no barrier, whose product lies below the bound molecule, is taken straight from the gas, with no wait as that molecule, so its rate is an upper limit. An H atom that splits off an arriving molecule on a metal is assumed not to return. The rate includes the wait for a molecule, so it can't exceed the collisions, and methods that all reach that limit may still differ on the barrier. Tunnelling, other conformers and a weakly bound molecule's free gliding are left out, so the spread isn't the whole error. These are single steps on an ideal face, and not rates of growth.", "celsius": [150, 250, 350, 450], "gas_pressure_Pa": 10, "log10_collisions_with_a_site_per_second": [4.4, 4.4, 4.4, 4.3], "the_whole_molecule": {"vibrations": "calculated", "entropy_of_adsorption_J_per_mol_K_at_250_C_and_1_bar": -201, "desorption": {"log10_prefactor_per_second_at_250_C": 18.7, "arrhenius_activation_energy_eV_at_250_C": {"r²SCAN+rVV10": 3.59, "rev-vdW-DF2": 3.05, "optB88-vdW": 2.86}, "log10_rate_constant_per_second": {"r²SCAN+rVV10": [-24.1, -15.9, -10.4, -6.4], "rev-vdW-DF2": [-17.7, -10.7, -6.0, -2.7], "optB88-vdW": [-15.4, -8.9, -4.5, -1.3], "spread": [8.7, 7.0, 5.9, 5.1]}}, "log10_share_of_sites_taken_if_it_did_not_react": {"r²SCAN+rVV10": [0.0, 0.0, 0.0, 0.0], "rev-vdW-DF2": [0.0, 0.0, 0.0, 0.0], "optB88-vdW": [0.0, 0.0, 0.0, 0.0], "spread": [0.0, 0.0, 0.0, 0.0]}}, "reactions": [{"equation": "SiH₃(nBu) → SiH₂(nBu)* + H*", "note": "No barrier was found on the path to its product, so its rate is an upper limit.", "vibrations": "calculated", "log10_chance_that_a_colliding_molecule_reacts_before_it_leaves": {"r²SCAN+rVV10": [0.0, 0.0, 0.0, 0.0], "rev-vdW-DF2": [0.0, 0.0, 0.0, 0.0], "optB88-vdW": [0.0, 0.0, 0.0, 0.0], "spread": [0.0, 0.0, 0.0, 0.0]}, "log10_rate_per_site_per_second_if_it_were_the_only_reaction": {"r²SCAN+rVV10": [4.4, 4.4, 4.4, 4.3], "rev-vdW-DF2": [4.4, 4.4, 4.4, 4.3], "optB88-vdW": [4.4, 4.4, 4.4, 4.3], "spread": [0.0, 0.0, 0.0, 0.0]}}, {"equation": "SiH₃(nBu) → C₄H₁₁Si* + H*, by C–H scission", "note": "By r²SCAN+rVV10 at 150 °C its H could return within a second, so its rate holds only if that H is carried off.", "vibrations": "calculated and estimated", "over_its_transition_state_from_the_bound_molecule": {"log10_prefactor_per_second_at_250_C": 13.2, "log10_rate_constant_per_second": {"r²SCAN+rVV10": [4.2, 5.9, 7.1, 7.9], "rev-vdW-DF2": [4.2, 5.9, 7.1, 7.9], "optB88-vdW": [3.0, 4.9, 6.3, 7.2], "spread": [1.2, 1.0, 0.8, 0.7]}}, "log10_rate_per_site_per_second_if_it_were_the_only_reaction": {"r²SCAN+rVV10": [4.0, 4.4, 4.4, 4.3], "rev-vdW-DF2": [4.0, 4.4, 4.4, 4.3], "optB88-vdW": [3.0, 4.3, 4.3, 4.3], "spread": [1.0, 0.1, 0.1, 0.0]}}]}, "run_times": ["placing of the adsorbate's starts, by geometry alone: 4 s on 4 vCPUs (AMD EPYC).", "relaxations with a learned potential, and not DFT, 2 runs (81 atoms): 1 to 48 s each on one shared H100.", "anneals by molecular dynamics, and relaxations with a learned potential, and not DFT, 3 runs (81 atoms): 30 to 52 s each on one shared H100.", "search for poses with the learned potential PET-MAD-S 1.6.0 and D3 (81 atoms): 783 s on 16 vCPUs (Intel Xeon).", "r²SCAN+rVV10 relaxation, with the learned potential PET-MAD choosing the steps, 8 runs (64 to 81 atoms): 95 to 1,122 s each on 16 vCPUs (AMD EPYC, Intel Xeon).", "r²SCAN+rVV10 single point, with a search for lower electronic states, 8 runs (64 to 81 atoms): 592 to 2,385 s each on 16 vCPUs (AMD EPYC, Intel Xeon).", "r²SCAN+rVV10 relaxation of a molecule in the DFT code, with the learned potential PET-MAD choosing the steps (17 atoms): 23 s on 8 vCPUs (AMD EPYC).", "r²SCAN+rVV10 single point of a molecule in the DFT code, with a search for lower electronic states (17 atoms): 24 s on 8 vCPUs (AMD EPYC).", "search for the step's paths with the learned potential PET-MAD and D3(BJ), 2 runs (81 atoms): 1,334 to 2,019 s each on 16 vCPUs (AMD EPYC, Intel Xeon).", "r²SCAN+rVV10 search for saddles and their ends in the DFT code, with the learned potential PET-MAD choosing the steps, 2 runs (81 atoms): 778 to 4,338 s each on 32 vCPUs (AMD EPYC, Intel Xeon).", "rev-vdW-DF2 single point, with a search for lower electronic states, 4 runs (64 to 81 atoms): 276 to 889 s each on 16 vCPUs (AMD EPYC, Intel Xeon).", "optB88-vdW single point, with a search for lower electronic states, 4 runs (64 to 81 atoms): 333 to 935 s each on 16 vCPUs (AMD EPYC, Intel Xeon).", "RPBE single point, with a search for lower electronic states, 4 runs (64 to 81 atoms): 324 to 1,039 s each on 16 vCPUs (AMD EPYC, Intel Xeon).", "rev-vdW-DF2 single point of a molecule in the DFT code, with a search for lower electronic states (17 atoms): 69 s on 8 vCPUs (Intel Xeon).", "optB88-vdW single point of a molecule in the DFT code, with a search for lower electronic states (17 atoms): 72 s on 8 vCPUs (Intel Xeon).", "RPBE single point of a molecule in the DFT code, with a search for lower electronic states (17 atoms): 44 s on 8 vCPUs (Intel Xeon).", "rev-vdW-DF2 single points on 3 structures in the DFT code, with a search for lower electronic states (81 atoms): 945 s on 16 vCPUs (AMD EPYC).", "optB88-vdW single points on 3 structures in the DFT code, with a search for lower electronic states (81 atoms): 1,399 s on 16 vCPUs (AMD EPYC).", "RPBE single points on 3 structures in the DFT code, with a search for lower electronic states (81 atoms): 1,166 s on 16 vCPUs (AMD EPYC).", "r²SCAN+rVV10 force constants by finite differences in the DFT code, 4 runs (81 atoms): 2,342 to 4,883 s each on 16 vCPUs (AMD EPYC, Intel Xeon).", "r²SCAN+rVV10 force constants by finite differences in the DFT code (17 atoms): 900 s on 8 vCPUs (Intel Xeon)."]}